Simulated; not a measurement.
{"formula": "YMnGeO5", "space_group": "P-1", "property": "phonon spectrum", "method": {"name": "harmonic phonons by finite displacements in r²SCAN+U", "program": "The DFT code for the forces and phonopy 4.13 for the interpolation, with our own scripts for the force constants and sums", "known_error": "In our tests of r²SCAN on magnetic insulators, mostly with a U, the highest optical frequency at Γ, without any longitudinal shift, was typically 1% from the measured one and at worst 35% (17 crystals), and the entropy, which lacks the spins' part, up to 22% too low (4)."}, "notes": ["The force constants are from frozen waves at 8 distinct wavevectors, on a superlattice that is at least 11 Å across.", "The LO–TO splitting is from Born charges and ε∞ found by perturbation theory with PBEsol+U, on the crystal as relaxed in PBEsol+U, with a U of 3.9 eV on Mn, so the longitudinal modes and the highest frequency are less sure than the rest.", "The optical frequencies at Γ are without the shift of the longitudinal modes.", "The sums over the modes are given whether or not the crystal survives to each temperature, and leave out anharmonicity, thermal expansion and the spins' part.", "An instability between the calculated wavevectors could be missed, as could a weak one to a uniform strain.", "The Debye temperature is that of a Debye spectrum with the same mean frequency, and can lie far from the usual one, which rests on the sound waves.", "The dispersion's lines are in the reciprocal axes of the conventional cell, and run from Γ up to the wave that doubles the primitive cell. A point with * is interpolated, which is least sure for the lowest branches, and can make a real mode imaginary. At ζ = 0 the longitudinal modes have their shift for that direction.", "Wavevectors q are in the reciprocal axes of the conventional cell.", "The remaining notes are on the crystal's structure and ground state.", "In our tests on oxides, the gap in r²SCAN with a U missed measured ones by 0.5 eV on average, and was about as often too wide as too narrow.", "r²SCAN+U can choose the wrong magnetic order, or give one to a crystal that really has none."], "structure": {"cell": {"a": 5.502, "b": 5.709, "c": 6.867, "alpha": 107.1, "beta": 98.29, "gamma": 108.1}, "sites": [["Y", "2i", 0.3531, 0.6999, 0.2247], ["Mn", "1a", 0, 0, 0], ["Mn", "1b", 0, 0, 0.5], ["Ge", "2i", 0.3068, 0.6609, 0.7383], ["O", "2i", 0.0368, 0.6534, 0.8512], ["O", "2i", 0.0867, 0.9225, 0.2401], ["O", "2i", 0.2892, 0.3457, 0.5925], ["O", "2i", 0.3269, 0.8603, 0.5877], ["O", "2i", 0.4271, 0.2507, 0.0419]], "relaxed_in": "r²SCAN+U (U = 1.7 eV on Mn)", "starting_structure": "a calculated one from the Open Quantum Materials Database"}, "values": {"has_imaginary_modes": false, "highest_frequency_cm-1": 846, "optical_frequencies_at_gamma_cm-1": [90, 99, 121, 130, 142, 157, 168, 180, 200, 205, 216, 234, 236, 249, 251, 256, 258, 286, 298, 304, 313, 321, 344, 359, 367, 371, 393, 424, 431, 439, 462, 463, 471, 532, 578, 625, 660, 675, 684, 737, 741, 754, 764, 791, 808], "highest_longitudinal_frequency_at_gamma_cm-1": 823, "frequencies_at_zone_boundary_cm-1": {"q = (0, 0, 1/2)": [48, 66, 86, 89, 121, 127, 151, 153, 171, 174, 181, 192, 193, 217, 227, 230, 239, 260, 262, 271, 293, 305, 313, 314, 320, 344, 350, 355, 381, 391, 418, 435, 451, 454, 471, 478, 548, 554, 662, 671, 683, 700, 743, 753, 773, 775, 805, 817], "q = (0, 1/2, 0)": [72, 90, 94, 100, 120, 144, 148, 152, 158, 172, 174, 177, 211, 214, 223, 231, 231, 257, 263, 272, 278, 305, 317, 326, 331, 344, 354, 371, 383, 391, 403, 421, 447, 475, 488, 500, 525, 599, 624, 673, 684, 690, 739, 752, 759, 780, 790, 837], "q = (1/2, 0, 0)": [85, 86, 102, 112, 115, 133, 135, 155, 159, 163, 177, 178, 195, 200, 225, 230, 239, 245, 253, 279, 286, 295, 304, 318, 352, 357, 373, 375, 386, 387, 393, 430, 434, 466, 497, 515, 525, 594, 627, 661, 694, 730, 739, 748, 762, 770, 799, 800], "q = (1/2, 1/2, 0)": [86, 93, 110, 114, 118, 128, 134, 146, 173, 176, 183, 185, 204, 222, 231, 238, 241, 256, 266, 276, 288, 289, 310, 313, 338, 348, 355, 379, 388, 400, 409, 425, 450, 459, 486, 490, 537, 599, 625, 656, 699, 703, 731, 746, 775, 785, 799, 809], "q = (1/2, 1/2, 1/2)": [87, 109, 115, 125, 131, 134, 149, 159, 162, 175, 190, 191, 203, 216, 234, 240, 246, 260, 269, 279, 286, 299, 302, 326, 329, 348, 363, 366, 373, 398, 403, 423, 450, 454, 459, 481, 553, 557, 662, 663, 703, 706, 729, 752, 774, 787, 802, 810], "q = (0, 1/2, 1/2)": [90, 96, 98, 115, 128, 134, 145, 156, 165, 176, 186, 192, 198, 221, 224, 230, 249, 258, 268, 283, 286, 289, 317, 320, 325, 338, 359, 368, 374, 385, 419, 423, 429, 457, 472, 491, 550, 554, 664, 679, 682, 684, 745, 756, 759, 780, 792, 846], "q = (1/2, 0, 1/2)": [92, 96, 114, 117, 124, 143, 151, 165, 172, 175, 179, 187, 195, 205, 224, 225, 238, 252, 257, 273, 279, 290, 319, 320, 332, 348, 359, 361, 390, 391, 393, 418, 440, 445, 483, 501, 552, 556, 659, 670, 704, 716, 736, 756, 766, 781, 796, 805]}, "dispersion_cm-1": {"(ζ, 0, 0)": {"ζ = 0": [0, 0, 0, 90, 102, 121, 130, 142, 162, 168, 182, 200, 205, 216, 236, 241, 249, 251, 258, 274, 295, 298, 304, 313, 333, 359, 367, 368, 373, 395, 424, 433, 439, 463, 464, 532, 533, 587, 626, 660, 675, 728, 741, 754, 754, 764, 798, 808], "ζ = 1/4*": [51, 55, 91, 95, 120, 125, 135, 140, 155, 168, 177, 192, 196, 214, 227, 238, 246, 248, 265, 272, 276, 291, 314, 325, 333, 359, 368, 372, 381, 390, 408, 426, 442, 465, 480, 521, 533, 590, 627, 661, 684, 730, 739, 749, 763, 764, 798, 805], "ζ = 1/2": [85, 86, 102, 112, 115, 133, 135, 155, 159, 163, 177, 178, 195, 200, 225, 230, 239, 245, 253, 279, 286, 295, 304, 318, 352, 357, 373, 375, 386, 387, 393, 430, 434, 466, 497, 515, 525, 594, 627, 661, 694, 730, 739, 748, 762, 770, 799, 800]}, "(0, ζ, 0)": {"ζ = 0": [0, 0, 0, 90, 107, 121, 130, 154, 167, 168, 182, 200, 205, 216, 235, 237, 251, 251, 258, 260, 286, 298, 305, 313, 338, 359, 360, 367, 387, 397, 424, 431, 439, 463, 467, 520, 532, 588, 625, 660, 675, 692, 738, 754, 764, 770, 808, 822], "ζ = 1/4*": [49, 56, 87, 100, 105, 135, 138, 150, 154, 173, 177, 190, 204, 221, 224, 235, 246, 253, 260, 269, 280, 295, 314, 324, 336, 350, 359, 373, 384, 393, 406, 429, 445, 456, 487, 509, 532, 593, 624, 666, 679, 691, 739, 754, 761, 772, 800, 830], "ζ = 1/2": [72, 90, 94, 100, 120, 144, 148, 152, 158, 172, 174, 177, 211, 214, 223, 231, 231, 257, 263, 272, 278, 305, 317, 326, 331, 344, 354, 371, 383, 391, 403, 421, 447, 475, 488, 500, 525, 599, 624, 673, 684, 690, 739, 752, 759, 780, 790, 837]}, "(0, 0, ζ)": {"ζ = 0": [0, 0, 0, 90, 102, 121, 130, 152, 163, 168, 180, 200, 205, 216, 235, 236, 249, 251, 258, 258, 294, 298, 305, 313, 328, 348, 359, 367, 377, 424, 424, 434, 439, 463, 466, 476, 532, 580, 660, 670, 675, 704, 740, 754, 764, 775, 804, 808], "ζ = 1/4*": [34, 47, 78, 88, 104, 128, 133, 149, 167, 170, 179, 189, 207, 218, 236, 238, 240, 248, 258, 270, 292, 297, 311, 317, 330, 337, 361, 365, 367, 410, 421, 435, 443, 461, 469, 477, 537, 570, 663, 670, 677, 703, 741, 753, 768, 776, 804, 813], "ζ = 1/2": [48, 66, 86, 89, 121, 127, 151, 153, 171, 174, 181, 192, 193, 217, 227, 230, 239, 260, 262, 271, 293, 305, 313, 314, 320, 344, 350, 355, 381, 391, 418, 435, 451, 454, 471, 478, 548, 554, 662, 671, 683, 700, 743, 753, 773, 775, 805, 817]}}, "density_of_states": {"bin_width_cm-1": 50, "percent_of_modes": [0, 5, 10, 11, 10, 10, 8, 9, 6, 6, 3, 2, 1, 6, 4, 8, 2]}, "mean_frequency_cm-1": 377, "mean_frequency_by_element_cm-1": {"Y": 172, "Mn": 281, "Ge": 301, "O": 453}, "debye_temperature_of_the_mean_frequency_K": 724, "widest_gap_cm-1": 19, "branch_groups": [{"branches": 38, "range_cm-1": [0, 605], "kinetic_energy_percent": {"O": 56, "Y": 16, "Mn": 15, "Ge": 13}}, {"branches": 10, "range_cm-1": [624, 846], "kinetic_energy_percent": {"O": 88}}], "zero_point_energy_meV_per_atom": 70.2, "vibrational_free_energy_meV_per_atom": {"50 K": 70, "100 K": 69, "200 K": 60, "298 K": 45, "600 K": -38, "1000 K": -203}, "vibrational_entropy_J_per_K_mol_atoms": {"50 K": 1.0, "100 K": 4.2, "200 K": 11.9, "298 K": 18.6, "600 K": 33.3, "1000 K": 45.4}, "isochoric_heat_capacity_J_per_K_mol_atoms": {"50 K": 2.5, "100 K": 7.5, "200 K": 14.7, "298 K": 18.6, "600 K": 22.9, "1000 K": 24.2}, "isochoric_specific_heat_at_298_K_J_per_g_K": 0.502, "mean_on_site_force_constant_N_per_m": {"Y": 198, "Mn": 320, "Ge": 586, "O": 236}, "rms_displacement_along_one_axis_at_298_K_Å": {"Y": 0.074, "Mn": 0.066, "Ge": 0.064, "O": 0.085}, "rms_displacement_along_one_axis_at_0_K_Å": {"Y": 0.037, "Mn": 0.038, "Ge": 0.035, "O": 0.056}, "rms_displacement_by_axis_at_298_K_Å": {"Y": {"a": 0.07, "b": 0.077, "c": 0.078}, "Mn": {"a": 0.071, "b": 0.065, "c": 0.06}, "Ge": {"a": 0.067, "b": 0.061, "c": 0.061}, "O": {"a": 0.085, "b": 0.085, "c": 0.084}}}, "ground_state": {"method": "r²SCAN+U", "program": "dft", "energy_above_hull_meV_per_atom": 18, "magnetic_order": "antiferromagnetic"}, "notes_on_the_results": {"notes": ["The zone's boundary is listed only where a wave doubles the cell. The softest mode there has 37% of its kinetic energy on Y, 31% on O and 23% on Ge. O moves furthest.", "The forces are those of its calculated antiferromagnetic order at 0 K."]}, "run_times": {"this_property": ["r²SCAN+U single point, 232 runs (spin-polarised): from 16 s (32 atoms, 72 k-points) to 2.6 min (64 atoms, 36 k-points) on 16 vCPUs, summing to 4.2 h.", "PBEsol+U single point, 3 runs (32 atoms, spin-polarised): from 5 s (24 k-points) to 18 s (120 k-points) on 16 vCPUs (AMD EPYC), summing to 29 s.", "PBEsol+U search for the lowest filling of the orbitals (32 atoms, 8 k-points, spin-polarised, light settings): 19 s on 4 vCPUs (Intel Xeon).", "PBEsol+U relaxation (32 atoms, 24 k-points, spin-polarised, 7 steps): 40 s on 16 vCPUs (Intel Xeon).", "PBEsol+U single point with band energies, 2 runs (32 atoms, 120 k-points, spin-polarised): 28 s (bands at 77 k-points) and 41 s (bands at 30 k-points) on 16 vCPUs.", "PBEsol+U DFPT permittivity and Born charges with their ground state (32 atoms, 80 k-points, further k-points of its own for the field's response, spin-polarised): 3.1 min on 16 vCPUs (Intel Xeon).", "phonopy, phonon spectrum and thermal properties from given force constants (16 atoms): 21 s on 4 vCPUs (Intel Xeon).", "phonopy, phonon density of states from given force constants (16 atoms): 9 s on 4 vCPUs (Intel Xeon).", "phonopy, phonon dispersion from given force constants (16 atoms): 1 s on 4 vCPUs (Intel Xeon).", "Together these used 69 vCPU-hours."]}}